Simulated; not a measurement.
{"formula": "Nb2VAuN", "space_group": "P4/mmm", "property": "electric field gradients and quadrupole couplings", "method": {"name": "r²SCAN", "program": "dft", "known_error": "These runs use the DFT code's usual PAW data, as the ground state did."}, "notes": ["The gradients are for atoms at rest. Vzz is the tensor's principal value of largest size. A coupling is the size of eQVzz/h, for the isotope's tabulated quadrupole moment Q (Stone, IAEA, INDC(NDS)-0833, 2021).", "Spin–orbit coupling is left out, which can move the gradients at and beside Au. In our tests it moved some heavy elements' by next to nothing, and Bi's in Bi₂Se₃ by over half.", "The gradients are those of the magnetic state, whose order, uneven filling of the orbitals or slight distortion can give a site a gradient or an asymmetry that the structure's symmetry forbids. Where it makes a site's atoms differ, the largest is given. An NQR line leaves out the hyperfine field of that order, which would split it.", "The remaining notes are on the crystal's structure and ground state.", "r²SCAN can give a metal moments that are too large, or that the real one lacks, and can choose the wrong order."], "caution": "Some of these results are doubtful; see the notes after them.", "values": {"sites": {"Nb": {"Vzz_1e21_V_per_m2": -13.4, "asymmetry": 0.62, "isotope": "93Nb", "quadrupole_coupling_size_MHz": 104, "highest_NQR_line_MHz": 16.7}, "V": {"Vzz_1e21_V_per_m2": -6.09, "asymmetry": 0.0, "isotope": "51V", "quadrupole_coupling_size_MHz": 7.66, "highest_NQR_line_MHz": 1.64}, "Au": {"Vzz_1e21_V_per_m2": -9.05, "asymmetry": 0.0, "Vzz_axis": "along c", "isotope": "197Au", "quadrupole_coupling_size_MHz": 120, "highest_NQR_line_MHz": 59.8}, "N": {"Vzz_1e21_V_per_m2": 1.17, "asymmetry": 0.0, "isotope": "14N", "quadrupole_coupling_size_MHz": 0.577, "highest_NQR_line_MHz": 0.433}}}, "structure": {"cell": {"a": 4.229, "c": 4.052}, "sites": [["Nb", "2e", 0, 0.5, 0.5], ["V", "1a", 0, 0, 0], ["Au", "1c", 0.5, 0.5, 0], ["N", "1b", 0, 0, 0.5]], "relaxed_in": "r²SCAN", "starting_structure": "a calculated one from the Alexandria database"}, "ground_state": {"method": "r²SCAN", "program": "dft", "energy_above_hull_meV_per_atom": 67, "magnetic_order": "antiferromagnetic"}, "notes_on_the_results": {"notes": ["By Löwdin's projections in the DFT code, Au's d orbitals hold 9.49 electrons, and dxy + dx²−y² − (dxz + dyz)/2 − dz² is −0.01, with z along the axis of Vzz. These counts move charge from anions to cations, so they compare only between sites with like neighbours, and to about 0.03 electron. A positive imbalance makes Vzz more positive, but uneven p orbitals, which aren't counted, often outweigh it.", "The gradient at Au is less sure than the known error says. Those of linear gold(I) were 11 to 38% too small, and those of square-planar gold(III) up to 1.9 mm/s off, most of all where the measured one is near zero.", "At Nb, V and N, a coarser mesh of k-points may change the gradient by up to a quarter, or by 0.04 × 10²¹ V/m² where it is small."]}, "run_times": {"this_property": ["r²SCAN single point with electric field gradients (10 atoms, 2,744 k-points, spin-polarised): 2.4 min on 16 vCPUs (Intel Xeon).", "r²SCAN single point with electric field gradients on a coarser k-mesh as a check (10 atoms, 1,280 k-points, spin-polarised): 2.6 min on 4 vCPUs (Intel Xeon).", "r²SCAN single point (10 atoms, 576 k-points, spin-polarised): 40 s on 4 vCPUs (AMD EPYC).", "Together these used 51 vCPU-minutes."]}}